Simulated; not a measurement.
{"material": "amorphous In₇₁W₁₆Zn₁₃ oxide", "nominal_atomic_percent": {"In": 26.54, "O": 62.62, "W": 5.98, "Zn": 4.86}, "how_its_cells_were_made": "The learned potential PET-MAD-S 1.6 cooled 6 melts of about 100 atoms (starting temperature 3100 to 3400 K) at 68 to 74 K/ps, with its pressure corrected to DFT's, to 45% of their starting temperature, and then to 300 K in a few ps. VASP, in r²SCAN+rVV10 without spin, then relaxed each glass's atoms and volume at 0 K. Springs kept the hot anions from pairing. So fast a quench leaves more disorder than a real glass has, and the composition may really crystallise or unmix.", "cell": "Number 4 of 5. One cell's values scatter about the glass's.", "atoms_in_the_cell": {"In": 26, "O": 61, "W": 6, "Zn": 4}, "structure": {"method": "A learned potential's quench, last relaxed in r²SCAN+rVV10 by our DFT code.", "cubic_cell_side_angstrom": 11.047, "positions_angstrom": {"In": [[9.9, 0.01, 3.85], [5.54, 2.76, 0.08], [5.14, 2.85, 5.08], [0.82, 0.26, 1.01], [2.91, 3.44, 7.91], [0.84, 9.71, 6.15], [4.2, 9.09, 7.42], [3.43, 10.78, 3.14], [5.07, 7.89, 3.89], [9.06, 9.27, 0.71], [7.87, 3.08, 3.29], [10.81, 1.15, 9.01], [2.44, 2.85, 2.27], [6.56, 7.04, 0.09], [5.78, 1.26, 8.36], [3.03, 8.4, 1.07], [10.53, 6.64, 0.39], [6.19, 4.7, 8.24], [3.26, 0.64, 10.27], [4.97, 5.16, 2.4], [8.61, 1.23, 0.76], [6.08, 10.15, 10.65], [8.65, 4.07, 10.37], [0.89, 3.66, 10.64], [0.94, 9.08, 9.19], [8.78, 9.71, 8.78]], "O": [[4.14, 2.32, 9.28], [4.58, 10.53, 8.96], [1.28, 7.53, 6.32], [6.41, 6.54, 7.25], [4.91, 8.36, 11.01], [4.13, 7.22, 8.44], [6.78, 3.04, 9.43], [7.5, 10.55, 1.21], [8.61, 8.42, 7.14], [1.31, 3.21, 4.14], [10.72, 4.11, 6.09], [7.04, 7.69, 4.64], [1.16, 2.72, 8.79], [9.43, 7.6, 1.99], [6.11, 4.19, 3.83], [5.06, 0.78, 0.36], [10.53, 10.14, 2.0], [3.61, 6.26, 0.84], [1.93, 1.97, 0.44], [2.23, 9.59, 7.66], [4.23, 3.56, 1.42], [3.33, 8.66, 3.09], [5.45, 10.09, 3.75], [9.2, 4.7, 3.18], [1.3, 10.96, 9.99], [6.26, 6.79, 2.25], [6.52, 1.43, 4.01], [5.9, 9.68, 6.35], [1.08, 7.51, 1.59], [8.39, 4.71, 8.22], [8.78, 5.82, 5.89], [3.88, 7.67, 5.69], [9.68, 10.95, 10.46], [8.19, 5.8, 0.38], [10.01, 2.48, 10.69], [9.28, 1.61, 2.76], [2.24, 7.69, 10.18], [5.7, 1.17, 6.3], [7.44, 2.98, 1.06], [9.46, 2.21, 7.73], [8.02, 3.17, 5.6], [1.23, 4.42, 1.54], [5.41, 5.57, 10.06], [3.62, 1.88, 3.9], [7.6, 8.6, 10.24], [10.57, 5.12, 10.15], [10.33, 8.32, 10.16], [4.88, 3.74, 6.98], [1.47, 0.92, 2.97], [2.41, 10.81, 5.04], [10.63, 10.29, 7.87], [1.05, 6.14, 4.12], [8.17, 10.59, 5.03], [2.8, 10.45, 1.1], [3.58, 5.99, 3.75], [0.04, 0.97, 5.43], [10.71, 9.26, 4.56], [2.54, 5.09, 6.44], [2.54, 2.06, 6.4], [2.7, 4.97, 9.46], [7.29, 0.09, 9.1]], "W": [[3.61, 6.42, 9.95], [2.39, 6.49, 5.42], [6.44, 10.93, 5.05], [1.68, 1.56, 4.93], [9.17, 3.71, 6.83], [7.72, 7.17, 6.23]], "Zn": [[8.2, 6.16, 2.5], [0.01, 8.28, 3.01], [2.02, 5.96, 2.34], [10.85, 4.58, 4.11]]}}, "density": {"method": "The volume that VASP's r²SCAN+rVV10 gave after the learned potential's quench.", "known_error": "It was 4% from the measured density (root mean square) in 45 oxide glasses and dense films.", "g_per_cm3": 6.56}, "thermal_conductivity": {"method": "Calculated by the harmonic theory of Allen and Feldman, in r²SCAN+rVV10 without spin, by our plane-wave PAW DFT code. That relaxed the cell's atoms again at its volume, to 0.003 eV/Å, and found its force constants by perturbation theory, at 500 eV and Γ. They were interpolated to 4×4×4 wavevectors, with the long-ranged forces of the Born charges. A mode's diffusivity sums its couplings to the others by the heat flux, and we gave that sum's delta function a Gaussian's standard deviation of 1 meV, which is four spacings of the lower half of the modes. The modes have Bose–Einstein statistics, and the structure is frozen at every temperature. Anharmonicity, the long free paths of sound waves, any electrons' heat and a film's interfaces are left out.", "known_error": "It usually reads low, and it failed its check on films. For about 55 bulk oxide glasses at room temperature, it gave a median 0.8 of the measured value, and 0.65 to 1.1 for eight in ten. About a quarter of those were measured as diffusivities, which we multiplied by our own heat capacities. For 19 oxide and nitride films the median was 0.8 too, but that range was 0.5 to 1.6, and it predicted the changes between one laboratory's films no better than assuming none. In–Zn and In–Ga–Zn oxides read 0.45 to 0.75, and no oxide of Hf or Zr could be checked. Other temperatures are nearly unchecked, and the cold values can be much lower still, as Si₃N₄'s was at 100 K.", "at_300_k_w_per_m_k": 0.638, "along_x_y_and_z_at_300_k_w_per_m_k": [0.647, 0.673, 0.594], "by_temperature_w_per_m_k": {"100 K": 0.371, "150 K": 0.48, "200 K": 0.553, "250 K": 0.603, "300 K": 0.638, "400 K": 0.68, "500 K": 0.703, "600 K": 0.717}}, "dielectric_response": {"method": "Perturbation theory in r²SCAN+rVV10 by our DFT code, on a shifted 2×2×2 mesh, with the ions' part from the harmonic modes at Γ. One soft mode can dominate that part in a cell.", "known_error": "These weren't themselves checked against measurements. In 356 oxide cells both constants were a median 2% above those of a method in VASP, whose static constant erred by about 25% against measured oxides. That one was 1.6 to 1.8 times too high for five of nine films with much La or Zr, and only 0.4 to 0.6 of the four highest measured constants, those of Nb₂O₅, SrTa₂O₆, LaLuO₃ and a bismuth borate.", "electronic_dielectric_constant": 4.16, "static_dielectric_constant": 13.8, "mean_born_charges_e": {"In": 3.29, "O": -2.06, "W": 5.2, "Zn": 2.25}}, "notes_on_the_results": {"remarks": ["One melt gave no relaxation. The relaxation stalled."]}, "run_times": ["r²SCAN+rVV10 relaxation, perturbation theory with a field and Allen–Feldman sums in our DFT code (97 atoms): 678 s on 16 vCPUs (AMD EPYC)."]}